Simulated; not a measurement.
{"formula": "RhPd14Cu", "space_group": "Amm2", "property": "relaxed structure and formation energy", "method": {"name": "r²SCAN", "program": "dft", "known_error": "On alloys and other crystals with few anions or none in our tests, it missed measured formation enthalpies by 0.05 eV per atom and volumes by 1.5% on average. Its competing phases and elements may have used any of our builds. Put on one zero, their energies agreed within 0.13 meV per atom in nine of ten, but about one magnetic run in fifty ended in another state."}, "notes": ["A learned potential took the relaxation's first steps, and DFT finished it. No distortion of lower symmetry was looked for, except any that an order of spins or orbitals brings, so the crystal may be unstable against one.", "The hull is built from a list of measured and predicted phases of these elements, in the same method. Most of those were relaxed by a learned potential and then loosely by DFT, which in a few left the potential's cell as it was.", "In our tests the cohesive energies of 22 transition metals missed by 0.4 eV per atom on average, and a compound carries its elements' errors in proportion.", "The states at the Fermi level are averaged over about 0.1 eV.", "A label such as Pd1 counts that element's sites, in the structure's order.", "The formation energy is relative to fcc Rh, fcc Pd (ferromagnetic in r²SCAN, unlike the real metal; the moments lower that metal by about 10 meV per Pd atom) and fcc Cu.", "Our list of phases has no other structure of this formula, so none was compared.", "The calculation leaves out spin–orbit coupling, which is strong on Rh, and can change or remove the moments, and with them the order and any gap.", "r²SCAN can give a metal moments that are too large, or that the real one lacks, and can choose the wrong order."], "structure": {"cell": {"a": 9.021, "b": 5.489, "c": 9.536}, "sites": [["Rh", "2a", 0, 0, 0], ["Pd", "2b", 0.5, 0, 0.1684], ["Pd", "2b", 0.5, 0, 0.6684], ["Pd", "4c", 0.2474, 0, 0.336], ["Pd", "4c", 0.2481, 0, 0.8357], ["Pd", "4d", 0, 0.2505, 0.252], ["Pd", "4e", 0.5, 0.2495, 0.4188], ["Pd", "8f", 0.2437, 0.2492, 0.5836], ["Cu", "2a", 0, 0, 0.5003]], "relaxed_in": "r²SCAN", "before_relaxation": {"source": "a calculated one from the Alexandria database", "space_group": "Amm2", "cell": {"a": 9.136, "b": 5.557, "c": 9.598}, "sites": [["Rh", "2a", 0, 0, 0], ["Pd", "2b", 0.5, 0, 0.1648], ["Pd", "2b", 0.5, 0, 0.6648], ["Pd", "4c", 0.2476, 0, 0.3338], ["Pd", "4c", 0.2485, 0, 0.8334], ["Pd", "4d", 0, 0.2499, 0.2521], ["Pd", "4e", 0.5, 0.2494, 0.4153], ["Pd", "8f", 0.2439, 0.2493, 0.5816], ["Cu", "2a", 0, 0, 0.5006]]}}, "values": {"formation_energy_eV_per_atom": 0.018, "energy_above_hull_meV_per_atom": 33, "cohesive_energy_eV_per_atom": 4.15, "band_gap_eV": 0.0, "states_at_fermi_level_per_eV_per_atom": 1.1, "unenhanced_sommerfeld_coefficient_mJ_per_K2_per_mol_of_atoms": 2.58, "density_g_per_cm3": 11.65, "volume_Å3_per_atom": 14.76, "magnetic_order": "ferromagnetic", "kind_of_order_is_decided_in_this_method": true, "net_moment_μB_per_formula_unit": 6.91, "dimensions_of_bonding": 3, "is_polar": true, "nearest_neighbours_Å": {"Pd–Cu": 2.71, "Rh–Pd": 2.71, "Pd–Pd": 2.72}, "neighbours": {"Rh": "10 Pd (4 at 2.71, 4 at 2.73 and 2 at 2.77 Å) and 2 Cu at 2.74 Å [anticuboctahedron]", "Pd1, Pd2 and Pd6": "12 Pd at 2.74 to 2.81 Å [anticuboctahedron]", "Pd3": "1 Cu at 2.73 Å and 11 Pd at 2.73 to 2.78 Å [cuboctahedron]", "Pd4": "1 Rh at 2.73 Å and 11 Pd (6 at 2.74, 4 at 2.77 and 1 at 2.78 Å) [cuboctahedron]", "Pd5": "8 Pd (2 at 2.72, 5 at 2.74 and 1 at 2.75 Å), 2 Rh at 2.73 and 2.77 Å and 2 Cu at 2.74 and 2.76 Å [anticuboctahedron]", "Pd7": "1 Cu at 2.71 Å, 1 Rh at 2.71 Å and 10 Pd at 2.72 to 2.81 Å [cuboctahedron]", "Cu": "10 Pd at 2.71 to 2.76 Å and 2 Rh at 2.74 Å [anticuboctahedron]"}, "lowest_mixture_of_other_formulas": [{"formula": "Pd", "share_of_atoms": 0.812}, {"formula": "PdCu", "space_group": "Pm-3m", "share_of_atoms": 0.125, "formation_energy_eV_per_atom": -0.124, "structure_is_from": "the Materials Project"}, {"formula": "Rh", "share_of_atoms": 0.062}], "energy_above_that_mixture_meV_per_atom": 33}, "run_times": {"relaxation_and_ground_state": ["The learned potential PET-MAD, first guess at the structure, which DFT may not use (16 atoms): 11 s on 4 vCPUs (AMD EPYC).", "r²SCAN single point, 2 runs (16 atoms): 34 s (48 k-points, spin-polarised) and 46 s (180 k-points, light settings) on 4 vCPUs (Intel Xeon).", "r²SCAN single point, 8 runs (spin-polarised): from 25 s (16 atoms, 180 k-points, light settings) to 4.0 min (64 atoms, 48 k-points, light settings) on 16 vCPUs (Intel Xeon), summing to 14 min.", "r²SCAN relaxation (16 atoms, 180 k-points, spin-polarised, 4 steps): 64 s on 16 vCPUs (Intel Xeon).", "r²SCAN single point, 3 runs (32 atoms, spin-polarised): from 1.8 min (96 k-points, light settings) to 17 min (324 k-points) on 16 vCPUs (Intel Xeon), summing to 21 min.", "r²SCAN relaxation (32 atoms, 96 k-points, spin-polarised, 4 steps): 14 min on 16 vCPUs (Intel Xeon).", "r²SCAN single point with band energies (16 atoms, 1,008 k-points, bands at 188 k-points, spin-polarised): 3.1 min on 16 vCPUs (Intel Xeon).", "Together these used 14 vCPU-hours."]}}